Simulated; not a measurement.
{"formula": "GdCu2O4", "space_group": "C2/c", "property": "refractive index and optical absorption", "method": {"name": "r²SCAN by independent particles, moved to HSE06's gap, without excitons, local fields, phonons or spin–orbit coupling", "program": "dft", "known_error": "We have no test on magnets, and in our tests on 54 other crystals with direct gaps over 1.2 eV, it missed the refractive index measured below the gap by 3% on average."}, "notes": ["HSE06 can hold up moments and open a false gap in a compound of more than divalent copper that is really a metal.", "The onsets share the error of HSE06's gap. In our tests on 44 magnetic insulators of 3d metals, HSE06 missed the measured gap, mostly an edge of absorption, by 0.7 eV on average, and was usually too wide.", "Coordinates of k are in the reciprocal axes of the conventional cell.", "The remaining notes are on the crystal's structure and ground state.", "r²SCAN can choose the wrong magnetic order, or give one to a crystal that really has none."], "caution": "Some of these results are doubtful; see the notes after them.", "values": {"refractive_index_at_long_wavelengths": 2.62, "electronic_permittivity": 6.89, "refractive_index_at_589_nm": 3.73, "refractive_index_at_589_nm_by_polarisation": {"at 56° from c": 3.19, "at 12° from a": 3.72, "along b": 4.25}, "birefringence_at_long_wavelengths": 0.622, "birefringence_at_589_nm": 1.059, "abbe_number": null, "onset_of_direct_absorption_at_1_per_μm_eV": 1.88, "onset_above_band_gap_eV": 0.05, "onset_of_direct_absorption_at_10_per_μm_eV": 1.91, "direct_absorption_at_589_nm_per_μm": 18, "efficiency_of_an_ideal_solar_cell_0.5_μm_thick_by_direct_absorption_percent": 21.7}, "structure": {"cell": {"a": 7.931, "b": 9.605, "c": 5.661, "beta": 133.77}, "sites": [["Gd", "4e", 0, 0.3754, 0.25], ["Cu", "4a", 0, 0, 0], ["Cu", "4c", 0.25, 0.25, 0], ["O", "8f", 0.1521, 0.1779, 0.1896], ["O", "8f", 0.2145, 0.4245, 0.102]], "relaxed_in": "r²SCAN", "starting_structure": "a calculated one from the Materials Project"}, "ground_state": {"method": "r²SCAN", "program": "dft", "energy_above_hull_meV_per_atom": 0, "magnetic_order": "antiferromagnetic"}, "notes_on_the_results": {"notes": ["Every transition is moved up by 1.42 eV, which makes the least direct gap 1.88 eV, as in HSE06. The band gap in HSE06 is 1.83 eV, and without phonons nothing is absorbed between the two.", "The transition across r²SCAN's least direct gap, at the zone-boundary point k = (0, 1, 0), is weak: its Kane energy 2|p|²/m is 0.19 eV, as a mean over polarisations. No transition at that point up to 3.0 eV higher has a mean Kane energy of 1 eV. But absorption is strong just above that gap, so the transition across the least direct gap doesn't describe the edge.", "Some polarisation reaches 1 per μm at 1.88 eV, and at 1.99 eV all of them do, a spread of 0.12 eV.", "Up to 9 eV, the mean ε₂, smoothed, has peaks of 9.1 at 2.2 eV, 7.3 at 4.2 eV and 3.0 at 6.5 eV.", "Light of 589 nm lies above the direct gap, so the index there is the real part of a complex one, which we haven't tested and which can change fast with the wavelength. The mean index doesn't rise from 656 nm to 486, where it is 3.61 and 1.76, so it has no Abbe number.", "Sunlight (AM1.5G) offers 18.8 mA/cm² above the band gap of 1.83 eV, of which a film 500 nm thick on a mirror, with no reflection at its front, absorbs 15.4. With only the radiative loss of a perfect absorber with that gap, a film's efficiency would be 21.7%. That is as uncertain as the absorption near the edge.", "The shift exceeds the gap that it corrects, so the strength of the absorption near the edge is uncertain. Where that absorption is strong, the index is uncertain too, even at long wavelengths. In a magnet one shift for all transitions is crude, and those within an ion's own shell, which colour many such crystals, are missing. r²SCAN misplaces the f levels of Gd, so the transitions from or to them are unreliable.", "The remaining notes are on the crystal's structure and ground state.", "Without a U, the gap in r²SCAN of a compound with moments on an open d shell can be several times too narrow."]}, "run_times": {"this_property": ["HSE06 single point with band energies (14 atoms, 48 k-points, bands at 2 k-points, spin-polarised): 2.5 min on 16 vCPUs (AMD EPYC).", "r²SCAN single point with independent-particle optics, 2 runs (14 atoms, 245 k-points, spin-polarised): 1.7 min (1 k-point for the optics, 41 empty bands) and 15 min (61 empty bands) on 16 vCPUs (AMD EPYC).", "Together these used 5.3 vCPU-hours."]}}